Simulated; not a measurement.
{"series": "Nb adatoms on faces of W", "what_changes": "the face", "about": "These values are gathered from the members' own records, and the series may have further members that aren't given here. A pair of members is compared in the methods that have both. The methods disagree on it if two put it in opposite orders, each by more than any stated margin, and it's otherwise too close to tell if one is within that margin. Signs are counted likewise. A percentage is null where the mean size is within the margin. Agreement between methods doesn't show that they're right.", "quantities": [{"quantity": "barrier for hopping, in the easiest direction, in eV", "methods_and_checks": ["Plane-wave PAW in the DFT code. Sites and paths were searched on a learned potential that was corrected to each member's first method, and were converged in every semilocal one, while any hybrid's values are single points. A barrier for hopping is the highest saddle on the lowest route that was found from the adatom's lowest site to a copy of it, less that site's energy. On flat faces, mostly of metals, r²SCAN+rVV10's barriers have a median error of 26% against 87 measurements, which misses our mark of 20%."], "members": [{"member": "W(100)", "note": "Its own record lists a doubt.", "r²SCAN+rVV10": 1.547, "PBEsol": 1.611, "RPBE": 1.58}, {"member": "W(110)", "r²SCAN+rVV10": 0.63, "PBEsol": 0.645, "RPBE": 0.617}, {"member": "W(211)", "note": "Its own record lists a doubt.", "PBEsol": 0.659, "r²SCAN+rVV10": 0.669, "RPBE": 0.637}], "agreement": {"margin": 0.02, "all methods": {"on_each_member's_sign": {"agree": 3, "disagree": 0}, "on_each_pair's_order": {"agree": 2, "disagree": 0, "too_close_to_tell": 1}}, "PBEsol against r²SCAN+rVV10": {"on_each_member's_sign": {"agree": 3, "disagree": 0}, "on_each_pair's_order": {"agree": 2, "disagree": 0, "too_close_to_tell": 1}, "mean_difference": 0.023, "mean_absolute_difference_as_percent_of_the_mean_size": 3.1, "mean_absolute_difference_in_changes_between_members_as_percent_of_their_mean_size": 8.1}, "RPBE against r²SCAN+rVV10": {"on_each_member's_sign": {"agree": 3, "disagree": 0}, "on_each_pair's_order": {"agree": 2, "disagree": 0, "too_close_to_tell": 1}, "mean_difference": -0.004, "mean_absolute_difference_as_percent_of_the_mean_size": 2.7, "mean_absolute_difference_in_changes_between_members_as_percent_of_their_mean_size": 7.1}}}, {"quantity": "barrier for hopping, in any other direction, in eV", "methods_and_checks": ["Plane-wave PAW in the DFT code. Sites and paths were searched on a learned potential that was corrected to each member's first method, and were converged in every semilocal one, while any hybrid's values are single points. A barrier for hopping is the highest saddle on the lowest route that was found from the adatom's lowest site to a copy of it, less that site's energy. On flat faces, mostly of metals, r²SCAN+rVV10's barriers have a median error of 26% against 87 measurements, which misses our mark of 20%."], "members": [{"member": "W(100)", "note": "Its own record lists a doubt.", "r²SCAN+rVV10": 2.199, "PBEsol": 2.294, "RPBE": 2.071}, {"member": "W(211)", "note": "Its own record lists a doubt.", "PBEsol": 3.055, "r²SCAN+rVV10": 2.964, "RPBE": 2.787}], "agreement": {"margin": 0.02, "all methods": {"on_each_member's_sign": {"agree": 2, "disagree": 0}, "on_each_pair's_order": {"agree": 1, "disagree": 0}}, "PBEsol against r²SCAN+rVV10": {"on_each_member's_sign": {"agree": 2, "disagree": 0}, "on_each_pair's_order": {"agree": 1, "disagree": 0}, "mean_difference": 0.093, "mean_absolute_difference_as_percent_of_the_mean_size": 3.6, "mean_absolute_difference_in_changes_between_members_as_percent_of_their_mean_size": 0.5}, "RPBE against r²SCAN+rVV10": {"on_each_member's_sign": {"agree": 2, "disagree": 0}, "on_each_pair's_order": {"agree": 1, "disagree": 0}, "mean_difference": -0.152, "mean_absolute_difference_as_percent_of_the_mean_size": 5.9, "mean_absolute_difference_in_changes_between_members_as_percent_of_their_mean_size": 6.4}}}, {"quantity": "barrier for exchange with a surface atom, in eV", "methods_and_checks": ["Plane-wave PAW in the DFT code. Sites and paths were searched on a learned potential that was corrected to each member's first method, and were converged in every semilocal one, while any hybrid's values are single points. In an exchange the adatom takes a surface atom's place, and that atom becomes the adatom. On flat faces, mostly of metals, r²SCAN+rVV10's barriers have a median error of 26% against 87 measurements, which misses our mark of 20%."], "members": [{"member": "W(100)", "note": "Its own record lists a doubt.", "r²SCAN+rVV10": 2.228, "PBEsol": 2.007, "RPBE": 2.052}, {"member": "W(211)", "note": "Its own record lists a doubt.", "PBEsol": 1.983, "r²SCAN+rVV10": 2.102, "RPBE": 1.926}], "agreement": {"margin": 0.02, "all methods": {"on_each_member's_sign": {"agree": 2, "disagree": 0}, "on_each_pair's_order": {"agree": 1, "disagree": 0}}, "PBEsol against r²SCAN+rVV10": {"on_each_member's_sign": {"agree": 2, "disagree": 0}, "on_each_pair's_order": {"agree": 1, "disagree": 0}, "mean_difference": -0.17, "mean_absolute_difference_as_percent_of_the_mean_size": 7.9, "mean_absolute_difference_in_changes_between_members_as_percent_of_their_mean_size": 81.0}, "RPBE against r²SCAN+rVV10": {"on_each_member's_sign": {"agree": 2, "disagree": 0}, "on_each_pair's_order": {"agree": 1, "disagree": 0}, "mean_difference": -0.176, "mean_absolute_difference_as_percent_of_the_mean_size": 8.1, "mean_absolute_difference_in_changes_between_members_as_percent_of_their_mean_size": 0.0}}}, {"quantity": "adsorption energy, in eV", "methods_and_checks": ["Plane-wave PAW in the DFT code. Sites and paths were searched on a learned potential that was corrected to each member's first method, and were converged in every semilocal one, while any hybrid's values are single points. An adsorption energy is from the clean slab and the free atom, and is negative where the atom binds. Against 26 measured adsorption energies of metal atoms, nearly all on metals, r²SCAN+rVV10's median error is 26% (0.53 eV; always guessing the measured median gives 15%), and it binds too strongly in 21. That misses our mark of 10%."], "members": [{"member": "W(100)", "note": "Its own record lists a doubt.", "r²SCAN+rVV10": -7.156, "PBEsol": -8.105, "RPBE": -6.769}, {"member": "W(110)", "r²SCAN+rVV10": -6.407, "PBEsol": -7.17, "RPBE": -6.073}, {"member": "W(211)", "note": "Its own record lists a doubt.", "PBEsol": -7.772, "r²SCAN+rVV10": -6.913, "RPBE": -6.518}], "agreement": {"margin": 0.02, "all methods": {"on_each_member's_sign": {"agree": 3, "disagree": 0}, "on_each_pair's_order": {"agree": 3, "disagree": 0}}, "PBEsol against r²SCAN+rVV10": {"on_each_member's_sign": {"agree": 3, "disagree": 0}, "on_each_pair's_order": {"agree": 3, "disagree": 0}, "mean_difference": -0.857, "mean_absolute_difference_as_percent_of_the_mean_size": 12.6, "mean_absolute_difference_in_changes_between_members_as_percent_of_their_mean_size": 24.8}, "RPBE against r²SCAN+rVV10": {"on_each_member's_sign": {"agree": 3, "disagree": 0}, "on_each_pair's_order": {"agree": 3, "disagree": 0}, "mean_difference": 0.372, "mean_absolute_difference_as_percent_of_the_mean_size": 5.5, "mean_absolute_difference_in_changes_between_members_as_percent_of_their_mean_size": 8.1}}}]}